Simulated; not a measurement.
{"formula": "Ti5Al", "space_group": "P-62m", "property": "optical response and colour of a metal", "method": {"name": "r²SCAN", "program": "dft", "known_error": "In our tests on 21 metals, its reflectance near 633 nm missed the measured one by 4 percentage points in the median, but by 19 to 28 in copper, TiN and AuAl₂, and in an earlier test by 38 in VN."}, "notes": ["The spectrum is that of independent particles, without local fields or spin–orbit coupling. The free electrons' damping isn't calculated, but taken as 0.1 eV. The transitions between bands are smeared by 0.1 eV, and their lifetimes, which would smooth peaks and dips, are left out.", "A reflectance is a flat surface's at normal incidence, and the colour is that of its mirror reflection in daylight. They and ε are means over polarisations. The film is free-standing and has that mean ε, and the sunlight is AM1.5G. The sphere is far smaller than the wavelength, and a value for a range is a mean over photon energy. The dip is the lowest clear local minimum from 390 to 750 nm, and its place is only rough.", "The lowest plasmon is taken as the first energy at which ε₁ rises through zero with an ε₂ under 2, or under 5 if that zero is sharp. The strongest peak of energy loss can lie far higher. Over 8 eV ε₁ often grazes zero, so the plasmon can be many eV wide, and another zero could have counted. Its energy hasn't been tested against measurement."], "structure": {"cell": {"a": 5.027, "c": 4.632}, "sites": [["Ti", "2c", "1/3", "2/3", 0], ["Ti", "3g", 0.3202, 0, 0.5], ["Al", "1a", 0, 0, 0]], "relaxed_in": "r²SCAN", "starting_structure": "a calculated one from the Open Quantum Materials Database"}, "values": {"unscreened_plasma_energy_of_free_electrons_eV": 2.75, "least_unscreened_plasma_energy_over_polarisations_eV": 2.58, "polarisation_of_plasmon_and_onset": "along c", "lowest_plasmon_eV": 16.76, "interband_onset_eV": null, "reflectance_percent": {"450 nm": 57, "550 nm": 56, "633 nm": 59, "650 nm": 59}, "permittivity_at_633_nm": {"ε1": -2.6, "ε2": 23}, "dip_in_reflectance": {"wavelength_nm": 400, "reflectance_percent": 52}, "interband_ε2": {"0.5 eV": 42, "0.75 eV": 56, "1 eV": 53, "1.25 eV": 39, "1.5 eV": 36, "2 eV": 22, "3 eV": 15, "5 eV": 5.5}, "plasmonic_quality_−ε1/ε2_at_633_nm": 0.11, "colour_CIELAB": {"L*": 80, "a*": 1, "b*": 0, "C*": 1}, "sunlight_absorbed_by_an_opaque_piece_percent": 40, "daylight_through_a_10_nm_film_percent": 20, "width_of_hyperbolic_range_eV": 0.0, "absorption_of_a_small_sphere_in_water_um2_per_um3": {"400 to 700 nm": 13, "700 to 1350 nm": 3.8}, "mean_interband_ε2_from_800_to_2500_nm": 46}, "ground_state": {"method": "r²SCAN", "program": "dft", "energy_above_hull_meV_per_atom": 38, "magnetic_order": "none"}, "notes_on_the_results": {"notes": ["The free electrons' plasma energy is 2.75 eV (2.6 across c and 3.1 along c). The plasmon is given for light polarised along c, where the crystal conducts best. That polarisation's ε₁ first rises through zero at 0.34 eV, but with an ε₂ of 48 that is too damped to count as a plasmon. The lowest zero that is sharp, or has little loss, is the plasmon at 16.76 eV.", "Up to 8 eV, the mean ε₂ of the transitions between bands has a local peak of 59 at 0.8 eV. For light polarised along c, the ε₂ of the transitions between bands is already over 1 at 0.3 eV, the lowest energy that is looked at, so no onset is given. A clear window, in which it stays under 1 just above the plasmon, is looked for only where the plasmon lies under 5 eV.", "At 633 nm, depending on the polarisation, it reflects 56% across c and 63% along c, a contrast of 6 points by the unrounded values.", "The absorption of a small sphere of it in water has no strong, clear peak between 0.5 and 5 eV, but rises to 94 μm² per μm³ by 5 eV. The sphere's plasmon needs ε₁ near −3.5 and a small ε₂.", "From 0.93 eV to 1.58 eV, ε₁ is negative for one polarisation and positive for another, and that is the widest of several such stretches. But to count as hyperbolic it has to be larger in size than ε₂ in both, and no such range is 0.05 eV wide. Within that stretch it comes nearest at 1.08 eV, where ε is 12 + 46i across c and −11 + 52i along c."]}, "run_times": {"this_property": ["r²SCAN single point with independent-particle optics (6 atoms, 810 k-points, 56 empty bands): 8.2 min on 4 vCPUs (AMD EPYC)."]}}